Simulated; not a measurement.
{"material": "CuAu(101) on ZrO₂(001) (baddeleyite structure)", "family": "metal films on oxides and halides", "design": {"metal": "CuAu(101)", "substrate": "ZrO2(001)"}, "interface": "CuAu(101) on ZrO₂(001) (baddeleyite structure)", "metal_structure": "L1₀", "model": "A clean film on a clean face, at 0 K. It is strained to a common cell with at least six of its atoms to a layer, and never to a smaller one or a multiple of that, even where the two lattices match, so it usually meets the face at many different sites. The work of adhesion is the work to part them, or twice the metal's surface energy if that is less. The contact angle follows from it by the Young–Dupré equation.", "method": "r²SCAN+rVV10 with PAW at 450 eV, in the DFT code. The learned potential PET-MAD searched for the face's reconstruction and the film's placing, and DFT relaxed the lowest that it found, with the ceramic's lower half held and the film's outer layers rigid. There is no dipole correction. Each material's crystal and surface energy, and an insulator's band edges, were calculated once beforehand, and aren't among this design's timed runs.", "check_against_measurements": {"summary": "The work of adhesion was compared with published wetting, mostly read at second hand (Harding 1970, Ogino 1973, Li 1992, Gladkikh 2015, and others). Nearly all is of liquid drops, whose works were divided by 0.78, the median ratio of the liquids' measured tensions to the calculated surface energies. On 46 pairs, changes were 0.73 J/m² off, against 0.84 for predicting none, but changes of substrate alone were no better than predicting none, and Fe, Co and Ni on silica came out about 1 J/m² too low. So the least change is supported only for a change of metal. A single contact angle, fitted to all pairs, does better, at 0.60. Pairs that reacted in the laboratory were left out, though some are allowed here, such as Ti on MgO. The angle was not scored, and the height and the barrier are unchecked. Three pairs that were found later, on Y₂O₃ and BaTiO₃, were missed by 0.4 to 0.6 J/m², and leave those figures nearly as they are. Only 16 of the listed crystals were compared, so the rest are unchecked, as are films of Sb, Bi and compounds.", "properties": {"work of adhesion": {"bar": "missed, with an error in a change of 0.73 J/m² where at most 0.45 was allowed, and 73% of signs right where 80% were needed", "least_change_taken_as_resolved": "0.8 J/m²"}}, "failed": {"a work of adhesion's change between two substrates": "an error in a change of 0.68 J/m², against a bar of 0.45 and 0.60 for predicting no change"}}, "warnings": ["The film is perfectly ordered, and none of its elements is let gather at a face. Its contact angle is only formal."], "caution": "Some of these results are doubtful; see the notes after them.", "work_of_adhesion_J_per_m2": 1.07, "work_to_part_J_per_m2": 1.07, "work_to_part_before_sides_relax_J_per_m2": 1.35, "work_to_part_by_PET_MAD_J_per_m2": 0.74, "given_back_as_sides_relax_J_per_m2": {"film": 0.14, "ceramic": 0.13}, "contact_angle_degrees": 104, "metal_surface_energy_J_per_m2": 1.41, "ceramic_surface_energy_mean_of_both_faces_J_per_m2": 1.85, "first_layer_above_highest_ceramic_atom_angstrom": 1.86, "first_layer_to_nearest_ceramic_atom": {"Au–O": {"least_angstrom": 2.42, "mean_angstrom": 2.96, "film_atoms": 10, "film_atoms_near_the_least": 3, "near_means_within_angstrom": 0.35}, "Au–Zr": {"least_angstrom": 2.94, "mean_angstrom": 3.26, "film_atoms": 10, "film_atoms_near_the_least": 5, "near_means_within_angstrom": 0.35}, "Cu–O": {"least_angstrom": 1.93, "mean_angstrom": 2.15, "film_atoms": 10, "film_atoms_near_the_least": 8, "near_means_within_angstrom": 0.35}, "Cu–Zr": {"least_angstrom": 2.92, "mean_angstrom": 3.22, "film_atoms": 10, "film_atoms_near_the_least": 5, "near_means_within_angstrom": 0.35}}, "in_the_top_angstrom_of_a_cell_of_the_bare_face": "2 O and 1 Zr", "area_angstrom2": 134.2, "film_principal_strains": [0.0685, -0.0267], "angle_as_laid_between_film_shortest_in_plane_bond_and_face_shortest_repeat_degrees": 22.2, "k_mesh": [5, 1, 1], "electron_barrier_with_HSE06_edges_eV": 1.53, "ceramic_HSE06_gap_on_its_mesh_eV": 5.23, "barrier_range_over_the_middle_atoms_eV": 0.53, "barrier_definition": "The bulk's HSE06 conduction edge, lined up on the electrostatic potential at the slab's middle atoms, less the slab's r²SCAN+rVV10 Fermi level. The range is the span of those atoms' line-ups. That span is between single sites of a thin, relaxed slab, and isn't the mean's error. In 173 test designs the innermost atoms alone moved the mean by at most about 0.25 eV.", "bulk_HSE06_and_r2SCAN_edges_seconds_on_16_CPUs": 103, "crystals": ["ZrO₂ is indexed in P21/c, with a = 5.131 Å, b = 5.232 Å, c = 5.290 Å, β = 99.2°, as DFT relaxed it.", "CuAu is indexed in P4/mmm, with a = 2.845 Å, c = 3.533 Å, as DFT relaxed it. It started from the Crystallography Open Database's entry 9004223, which PET-MAD relaxed first."], "structure_relaxed_by_PET_MAD": {"cell_angstrom": [[0.0, 5.232, 0.0], [-25.653, 0.0, 0.0], [0.0, 0.0, 29.524]], "elements": ["O", "O", "O", "O", "O", "O", "O", "O", "O", "O", "Zr", "Zr", "Zr", "Zr", "Zr", "Zr", "Zr", "Zr", "Zr", "Zr", "O", "O", "O", "O", "O", "O", "O", "O", "O", "O", "O", "O", "O", "O", "O", "O", "O", "O", "O", "O", "Zr", "Zr", "Zr", "Zr", "Zr", "Zr", "Zr", "Zr", "Zr", "Zr", "O", "O", "O", "O", "O", "O", "O", "O", "O", "O", "O", "O", "O", "O", "O", "O", "O", "O", "O", "O", "Zr", "Zr", "Zr", "Zr", "Zr", "Zr", "Zr", "Zr", "Zr", "Zr", "O", "O", "O", "O", "O", "O", "O", "O", "O", "O", "O", "O", "O", "O", "O", "O", "O", "O", "O", "O", "Zr", "Zr", "Zr", "Zr", "Zr", "Zr", "Zr", "Zr", "Zr", "Zr", "O", "O", "O", "O", "O", "O", "O", "O", "O", "O", "Cu", "Cu", "Cu", "Cu", "Cu", "Cu", "Cu", "Cu", "Cu", "Cu", "Au", "Au", "Au", "Au", "Au", "Au", "Au", "Au", "Au", "Au", "Cu", "Cu", "Cu", "Cu", "Cu", "Cu", "Cu", "Cu", "Cu", "Cu", "Au", "Au", "Au", "Au", "Au", "Au", "Au", "Au", "Au", "Au", "Cu", "Cu", "Cu", "Cu", "Cu", "Cu", "Cu", "Cu", "Cu", "Cu", "Au", "Au", "Au", "Au", "Au", "Au", "Au", "Au", "Au", "Au", "Cu", "Cu", "Cu", "Cu", "Cu", "Cu", "Cu", "Cu", "Cu", "Cu", "Au", "Au", "Au", "Au", "Au", "Au", "Au", "Au", "Au", "Au"], "positions_angstrom": [[-19.021, 1.522, 5.5], [-13.89, 1.522, 5.5], [-8.759, 1.522, 5.5], [-3.629, 1.522, 5.5], [-24.151, 1.522, 5.5], [-16.692, 4.196, 5.853], [-11.561, 4.196, 5.853], [-6.431, 4.196, 5.853], [-1.3, 4.196, 5.853], [-21.823, 4.196, 5.853], [-20.243, 0.241, 6.418], [-15.112, 0.241, 6.418], [-9.981, 0.241, 6.418], [-4.851, 0.241, 6.418], [-25.373, 0.241, 6.418], [-17.866, 2.786, 6.655], [-12.736, 2.786, 6.655], [-7.605, 2.786, 6.655], [-2.474, 2.786, 6.655], [-22.997, 2.786, 6.655], [-16.357, 1.551, 7.164], [-11.226, 1.551, 7.164], [-6.096, 1.551, 7.164], [-0.965, 1.551, 7.164], [-21.488, 1.551, 7.164], [-19.45, 3.913, 7.59], [-14.319, 3.913, 7.59], [-9.188, 3.913, 7.59], [-4.058, 3.913, 7.59], [-24.58, 3.913, 7.59], [-19.092, 1.223, 8.071], [-13.962, 1.223, 8.071], [-8.831, 1.223, 8.071], [-3.7, 1.223, 8.071], [-24.223, 1.223, 8.071], [-17.11, 3.55, 8.598], [-11.979, 3.55, 8.598], [-6.849, 3.55, 8.598], [-1.718, 3.55, 8.598], [-22.241, 3.55, 8.598], [-15.437, 2.394, 9.004], [-10.307, 2.394, 9.004], [-5.176, 2.394, 9.004], [-0.045, 2.394, 9.004], [-20.568, 2.394, 9.004], [-18.309, 4.996, 9.369], [-13.178, 4.996, 9.369], [-8.047, 4.996, 9.369], [-2.917, 4.996, 9.369], [-23.439, 4.996, 9.369], [-16.651, 0.945, 9.763], [-11.52, 0.945, 9.763], [-6.39, 0.945, 9.763], [-1.259, 0.945, 9.763], [-21.782, 0.945, 9.763], [-19.899, 3.881, 10.402], [-14.768, 3.881, 10.402], [-9.638, 3.881, 10.402], [-4.507, 3.881, 10.402], [-25.03, 3.881, 10.402], [-19.442, 1.33, 10.745], [-14.311, 1.33, 10.736], [-9.17, 1.337, 10.743], [-4.056, 1.328, 10.746], [-24.567, 1.334, 10.733], [-17.525, 4.268, 11.261], [-12.408, 4.295, 11.278], [-7.27, 4.283, 11.265], [-2.131, 4.261, 11.267], [-22.677, 4.304, 11.271], [-15.873, 0.217, 11.659], [-10.737, 0.221, 11.662], [-5.632, 0.232, 11.666], [-0.473, 0.206, 11.66], [-21.02, 0.238, 11.661], [-18.76, 2.858, 12.03], [-13.615, 2.845, 12.03], [-8.501, 2.86, 12.047], [-3.365, 2.851, 12.031], [-23.882, 2.847, 12.031], [-17.101, 1.645, 12.469], [-11.914, 1.698, 12.423], [-6.8, 1.696, 12.484], [-1.713, 1.628, 12.454], [-22.154, 1.745, 12.429], [-20.232, 4.021, 12.992], [-15.136, 3.968, 12.987], [-9.987, 3.991, 13.001], [-4.838, 4.016, 12.992], [-25.406, 3.946, 13.009], [-19.835, 1.365, 13.525], [-14.731, 1.28, 13.472], [-9.571, 1.309, 13.49], [-4.445, 1.342, 13.525], [-24.997, 1.238, 13.44], [-17.863, 3.678, 13.908], [-12.758, 3.606, 13.916], [-7.571, 3.74, 13.9], [-2.478, 3.629, 13.924], [-22.979, 3.702, 13.877], [-16.316, 2.433, 14.319], [-11.196, 2.397, 14.346], [-6.049, 2.49, 14.356], [-0.931, 2.384, 14.309], [-21.442, 2.489, 14.353], [-19.053, 5.065, 14.661], [-13.944, 5.008, 14.666], [-8.825, 5.038, 14.712], [-3.663, 5.042, 14.667], [-24.216, 4.992, 14.688], [-17.418, 1.018, 15.261], [-12.275, 0.873, 15.086], [-7.196, 1.098, 15.236], [-1.946, 0.873, 15.224], [-22.623, 1.024, 15.033], [-15.18, 3.592, 15.533], [-10.094, 3.677, 15.534], [-4.995, 3.813, 15.55], [-25.293, 3.356, 15.522], [-20.492, 3.966, 15.549], [-2.026, 5.921, 17.253], [-25.175, 7.74, 17.334], [-4.689, 9.262, 17.47], [-10.052, 3.615, 17.515], [-7.234, 6.663, 17.217], [-12.438, 4.882, 17.501], [-17.488, 6.391, 17.271], [-14.943, 8.53, 17.44], [-20.152, 4.731, 17.385], [-22.744, 8.961, 17.597], [-4.572, 6.618, 17.448], [-2.11, 8.524, 17.541], [-7.412, 4.069, 17.488], [-12.4, 7.501, 17.542], [-9.839, 6.215, 17.305], [-14.855, 5.911, 17.429], [-19.994, 7.311, 17.459], [-17.607, 9.025, 17.52], [-22.603, 6.33, 17.496], [-25.132, 5.138, 17.503], [-3.322, 7.457, 19.63], [-26.36, 9.082, 19.631], [-6.009, 5.637, 19.463], [-10.966, 7.888, 19.658], [-8.596, 9.521, 19.688], [-13.591, 6.356, 19.667], [-18.766, 8.315, 19.673], [-16.154, 4.754, 19.558], [-21.285, 6.772, 19.665], [-23.772, 5.261, 19.676], [-3.345, 4.845, 19.612], [-26.473, 6.457, 19.586], [-5.841, 8.263, 19.644], [-11.049, 5.249, 19.677], [-8.385, 6.902, 19.609], [-13.641, 8.969, 19.659], [-18.688, 5.697, 19.58], [-16.191, 7.352, 19.578], [-21.235, 9.376, 19.675], [-23.89, 7.871, 19.655], [-1.915, 5.308, 21.808], [-25.003, 6.878, 21.808], [-4.48, 8.97, 21.808], [-9.611, 5.831, 21.808], [-7.046, 7.401, 21.808], [-12.176, 9.494, 21.808], [-17.307, 6.354, 21.808], [-14.742, 7.924, 21.808], [-19.872, 4.784, 21.808], [-22.438, 8.447, 21.808], [-4.48, 6.354, 21.808], [-1.915, 7.924, 21.808], [-7.046, 4.784, 21.808], [-12.176, 6.877, 21.808], [-9.611, 8.447, 21.808], [-14.742, 5.308, 21.808], [-19.872, 7.401, 21.808], [-17.307, 8.97, 21.808], [-22.438, 5.831, 21.808], [-25.003, 9.494, 21.808], [-2.924, 6.749, 24.024], [-26.012, 8.318, 24.024], [-5.49, 5.179, 24.024], [-10.62, 7.272, 24.024], [-8.055, 8.842, 24.024], [-13.186, 5.702, 24.024], [-18.316, 7.795, 24.024], [-15.751, 9.365, 24.024], [-20.882, 6.226, 24.024], [-23.447, 4.656, 24.024], [-2.924, 9.365, 24.024], [-26.012, 5.702, 24.024], [-5.49, 7.795, 24.024], [-10.62, 4.656, 24.024], [-8.055, 6.226, 24.024], [-13.186, 8.318, 24.024], [-18.316, 5.179, 24.024], [-15.751, 6.749, 24.024], [-20.882, 8.842, 24.024], [-23.447, 7.272, 24.024]]}, "structure_relaxed_by_DFT": {"cell_angstrom": [[0.0, 5.232, 0.0], [-25.653, 0.0, 0.0], [0.0, 0.0, 29.524]], "elements": ["O", "O", "O", "O", "O", "O", "O", "O", "O", "O", "Zr", "Zr", "Zr", "Zr", "Zr", "Zr", "Zr", "Zr", "Zr", "Zr", "O", "O", "O", "O", "O", "O", "O", "O", "O", "O", "O", "O", "O", "O", "O", "O", "O", "O", "O", "O", "Zr", "Zr", "Zr", "Zr", "Zr", "Zr", "Zr", "Zr", "Zr", "Zr", "O", "O", "O", "O", "O", "O", "O", "O", "O", "O", "O", "O", "O", "O", "O", "O", "O", "O", "O", "O", "Zr", "Zr", "Zr", "Zr", "Zr", "Zr", "Zr", "Zr", "Zr", "Zr", "O", "O", "O", "O", "O", "O", "O", "O", "O", "O", "O", "O", "O", "O", "O", "O", "O", "O", "O", "O", "Zr", "Zr", "Zr", "Zr", "Zr", "Zr", "Zr", "Zr", "Zr", "Zr", "O", "O", "O", "O", "O", "O", "O", "O", "O", "O", "Cu", "Cu", "Cu", "Cu", "Cu", "Cu", "Cu", "Cu", "Cu", "Cu", "Au", "Au", "Au", "Au", "Au", "Au", "Au", "Au", "Au", "Au", "Cu", "Cu", "Cu", "Cu", "Cu", "Cu", "Cu", "Cu", "Cu", "Cu", "Au", "Au", "Au", "Au", "Au", "Au", "Au", "Au", "Au", "Au", "Cu", "Cu", "Cu", "Cu", "Cu", "Cu", "Cu", "Cu", "Cu", "Cu", "Au", "Au", "Au", "Au", "Au", "Au", "Au", "Au", "Au", "Au", "Cu", "Cu", "Cu", "Cu", "Cu", "Cu", "Cu", "Cu", "Cu", "Cu", "Au", "Au", "Au", "Au", "Au", "Au", "Au", "Au", "Au", "Au"], "positions_angstrom": [[-19.021, 1.522, 5.5], [-13.89, 1.522, 5.5], [-8.759, 1.522, 5.5], [-3.629, 1.522, 5.5], [-24.151, 1.522, 5.5], [-16.692, 4.196, 5.853], [-11.561, 4.196, 5.853], [-6.431, 4.196, 5.853], [-1.3, 4.196, 5.853], [-21.823, 4.196, 5.853], [-20.243, 0.241, 6.418], [-15.112, 0.241, 6.418], [-9.981, 0.241, 6.418], [-4.851, 0.241, 6.418], [-25.373, 0.241, 6.418], [-17.866, 2.786, 6.655], [-12.736, 2.786, 6.655], [-7.605, 2.786, 6.655], [-2.474, 2.786, 6.655], [-22.997, 2.786, 6.655], [-16.357, 1.551, 7.164], [-11.226, 1.551, 7.164], [-6.096, 1.551, 7.164], [-0.965, 1.551, 7.164], [-21.488, 1.551, 7.164], [-19.45, 3.913, 7.59], [-14.319, 3.913, 7.59], [-9.188, 3.913, 7.59], [-4.058, 3.913, 7.59], [-24.58, 3.913, 7.59], [-19.092, 1.223, 8.071], [-13.962, 1.223, 8.071], [-8.831, 1.223, 8.071], [-3.7, 1.223, 8.071], [-24.223, 1.223, 8.071], [-17.11, 3.55, 8.598], [-11.979, 3.55, 8.598], [-6.849, 3.55, 8.598], [-1.718, 3.55, 8.598], [-22.241, 3.55, 8.598], [-15.437, 2.394, 9.004], [-10.307, 2.394, 9.004], [-5.176, 2.394, 9.004], [-0.045, 2.394, 9.004], [-20.568, 2.394, 9.004], [-18.309, 4.996, 9.369], [-13.178, 4.996, 9.369], [-8.047, 4.996, 9.369], [-2.917, 4.996, 9.369], [-23.439, 4.996, 9.369], [-16.651, 0.945, 9.763], [-11.52, 0.945, 9.763], [-6.39, 0.945, 9.763], [-1.259, 0.945, 9.763], [-21.782, 0.945, 9.763], [-19.899, 3.881, 10.402], [-14.768, 3.881, 10.402], [-9.638, 3.881, 10.402], [-4.507, 3.881, 10.402], [-25.03, 3.881, 10.402], [-19.446, 1.332, 10.719], [-14.311, 1.334, 10.705], [-9.171, 1.339, 10.714], [-4.06, 1.334, 10.72], [-24.567, 1.34, 10.698], [-17.528, 4.273, 11.251], [-12.412, 4.304, 11.272], [-7.271, 4.286, 11.253], [-2.138, 4.276, 11.257], [-22.677, 4.306, 11.256], [-15.868, 0.221, 11.662], [-10.735, 0.228, 11.671], [-5.634, 0.239, 11.674], [-0.475, 0.22, 11.661], [-21.021, 0.238, 11.671], [-18.759, 2.856, 12.037], [-13.609, 2.84, 12.041], [-8.502, 2.859, 12.059], [-3.372, 2.857, 12.038], [-23.887, 2.845, 12.041], [-17.102, 1.653, 12.43], [-11.907, 1.71, 12.392], [-6.804, 1.7, 12.458], [-1.712, 1.652, 12.412], [-22.163, 1.745, 12.403], [-20.24, 4.021, 12.969], [-15.142, 3.977, 12.964], [-9.992, 4.003, 12.983], [-4.851, 4.029, 12.971], [-25.416, 3.966, 12.984], [-19.844, 1.359, 13.489], [-14.728, 1.285, 13.423], [-9.572, 1.32, 13.449], [-4.445, 1.354, 13.49], [-24.998, 1.262, 13.383], [-17.887, 3.65, 13.908], [-12.786, 3.551, 13.92], [-7.591, 3.714, 13.894], [-2.508, 3.608, 13.92], [-22.989, 3.696, 13.861], [-16.321, 2.424, 14.311], [-11.202, 2.376, 14.365], [-6.052, 2.484, 14.366], [-0.946, 2.387, 14.302], [-21.446, 2.486, 14.354], [-19.072, 5.057, 14.658], [-13.96, 4.997, 14.646], [-8.847, 5.033, 14.698], [-3.678, 5.053, 14.657], [-24.24, 4.992, 14.656], [-17.405, 0.98, 15.189], [-12.255, 0.797, 15.017], [-7.212, 1.076, 15.183], [-1.907, 0.826, 15.145], [-22.664, 1.034, 14.999], [-15.184, 3.574, 15.491], [-10.126, 3.688, 15.499], [-5.034, 3.842, 15.505], [-25.28, 3.341, 15.466], [-20.565, 3.992, 15.498], [-2.047, 5.905, 17.178], [-25.237, 7.856, 17.314], [-4.766, 9.316, 17.417], [-10.142, 3.733, 17.463], [-7.239, 6.566, 17.155], [-12.466, 4.982, 17.373], [-17.482, 6.398, 17.197], [-15.0, 8.595, 17.399], [-20.204, 4.71, 17.331], [-22.832, 9.107, 17.547], [-4.57, 6.663, 17.362], [-2.185, 8.513, 17.476], [-7.488, 3.981, 17.449], [-12.446, 7.594, 17.469], [-9.887, 6.326, 17.217], [-14.867, 5.973, 17.364], [-19.973, 7.271, 17.337], [-17.667, 9.038, 17.447], [-22.626, 6.464, 17.406], [-25.148, 5.244, 17.439], [-3.354, 7.498, 19.595], [-26.399, 9.169, 19.543], [-6.076, 5.638, 19.358], [-11.0, 7.962, 19.581], [-8.65, 9.66, 19.639], [-13.635, 6.426, 19.606], [-18.839, 8.357, 19.593], [-16.178, 4.794, 19.474], [-21.302, 6.856, 19.577], [-23.794, 5.312, 19.599], [-3.376, 4.888, 19.512], [-26.502, 6.54, 19.487], [-5.845, 8.256, 19.56], [-11.106, 5.326, 19.571], [-8.415, 7.012, 19.506], [-13.646, 9.034, 19.57], [-18.711, 5.727, 19.497], [-16.23, 7.393, 19.481], [-21.281, 9.445, 19.597], [-23.904, 7.916, 19.581], [-1.89, 5.272, 21.705], [-24.978, 6.841, 21.705], [-4.455, 8.934, 21.705], [-9.586, 5.795, 21.705], [-7.021, 7.364, 21.705], [-12.151, 9.457, 21.705], [-17.282, 6.318, 21.705], [-14.717, 7.888, 21.705], [-19.847, 4.748, 21.705], [-22.413, 8.411, 21.705], [-4.455, 6.318, 21.705], [-1.89, 7.888, 21.705], [-7.021, 4.748, 21.705], [-12.151, 6.841, 21.705], [-9.586, 8.411, 21.705], [-14.717, 5.272, 21.705], [-19.847, 7.364, 21.705], [-17.282, 8.934, 21.705], [-22.413, 5.795, 21.705], [-24.978, 9.457, 21.705], [-2.899, 6.713, 23.921], [-25.987, 8.282, 23.921], [-5.464, 5.143, 23.921], [-10.595, 7.236, 23.921], [-8.03, 8.806, 23.921], [-13.16, 5.666, 23.921], [-18.291, 7.759, 23.921], [-15.726, 9.329, 23.921], [-20.856, 6.189, 23.921], [-23.422, 4.62, 23.921], [-2.899, 9.329, 23.921], [-25.987, 5.666, 23.921], [-5.465, 7.759, 23.921], [-10.595, 4.62, 23.921], [-8.03, 6.189, 23.921], [-13.161, 8.282, 23.921], [-18.291, 5.143, 23.921], [-15.726, 6.712, 23.921], [-20.857, 8.806, 23.921], [-23.422, 7.236, 23.921]]}, "notes_on_the_results": {"warnings": ["The first layer's atoms have moved sideways against one another by 0.9 Å in rms, so that layer has turned or rearranged under the rest of the film, and the results are for that structure. In PET-MAD this placing takes 0.74 J/m² to part, against a median of 0.74 for all 16."]}, "run_times": ["search of a film's placings with PET-MAD (200 atoms): 369 s on 16 vCPUs (AMD EPYC).", "r²SCAN+rVV10 relaxation of a slab, 5 runs (80 to 200 atoms): 92 to 1,612 s each on 16 vCPUs (AMD EPYC, Intel Xeon).", "r²SCAN+rVV10 levels of a slab (200 atoms): 301 s on 16 vCPUs (AMD EPYC)."]}